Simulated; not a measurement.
{"formula": "Rh5Pt7", "space_group": "C2/m", "property": "electric field gradients and quadrupole couplings", "method": {"name": "r²SCAN", "program": "dft", "known_error": "In our tests on 74 crystals, none a known magnet or with a U, 83 quadrupole couplings lay typically 10% from the measured ones, but small ones can be far off, and in four salts with nearly degenerate d orbitals Fe's Mössbauer splittings were mostly 1.6 to 3 times too large."}, "notes": ["Spin–orbit coupling is left out, which can move the gradients at and beside Pt. In our tests it moved some heavy elements' by next to nothing, and Bi's in Bi₂Se₃ by over half.", "The gradients are those of the magnetic state, whose order, uneven filling of the orbitals or slight distortion can give a site a gradient or an asymmetry that the structure's symmetry forbids.", "The remaining notes are on the crystal's structure and ground state.", "The magnetic orders were compared without spin–orbit coupling, which is strong on Rh, and can change which is lowest.", "r²SCAN can give a metal moments that are too large, or that the real one lacks, and can choose the wrong order."], "caution": "Some of these results are doubtful; see the notes after them.", "values": {"sites": null}, "structure": {"cell": {"a": 11.68, "b": 3.892, "c": 8.687, "beta": 116.53}, "sites": [["Rh", "2a", 0, 0, 0], ["Rh", "4i", 0.0821, 0, 0.7478], ["Rh", "4i", 0.1677, 0, 0.4999], ["Pt", "2d", 0, 0.5, 0.5], ["Pt", "4i", 0.2515, 0, 0.2522], ["Pt", "4i", 0.3351, 0, 0.0004], ["Pt", "4i", 0.4173, 0, 0.7473]], "relaxed_in": "r²SCAN", "starting_structure": "a guess, made by putting other elements into another crystal's structure, and relaxing or resizing it with learned potentials"}, "ground_state": {"method": "r²SCAN", "program": "dft", "energy_above_hull_meV_per_atom": 3, "magnetic_order": "ferromagnetic"}, "notes_on_the_results": {"notes": ["The gradients are for atoms at rest. Vzz is the tensor's principal value of largest size, in 10²¹ V/m², and η its asymmetry. A site's number counts its element's sites in the structure's order. None is given as a value, since a gradient at Pt didn't settle.", "At Pt1, Vzz = ±1.68 and η = 0.98. A coarser mesh of k-points changes it by 11%.", "The gradient at Pt2 didn't settle, since its Vzz of about −0.35 changes by 0.14 on a coarser mesh of k-points.", "The gradient at Pt3 didn't settle, since its Vzz of about −0.47 changes by 0.24 on a coarser mesh of k-points.", "At Pt4, Vzz = −0.92 at 57° to its shortest bond (to Pt) and η = 0.75. A coarser mesh of k-points changes it by 25%.", "By Löwdin's projections, Pt1's d orbitals hold 8.87 electrons, and dxy + dx²−y² − (dxz + dyz)/2 − dz² is 0.00, with z along the axis of Vzz; Pt4's d orbitals hold 8.88 electrons, and dxy + dx²−y² − (dxz + dyz)/2 − dz² is 0.00, with z along the axis of Vzz. These counts move charge from anions to cations, so they compare only between sites with like neighbours, and to about 0.03 electron. A positive imbalance makes Vzz more positive, but uneven p orbitals, which aren't counted, often outweigh it.", "Vzz at other sites: Rh1 +0.78, Rh2 −0.19 (with η = 0.98, so of unsure sign), Rh3 −0.41. Vzz at Rh2 is unsure, since it changes much with the k-points.", "At another element's site that isn't called unsure, a coarser mesh of k-points may change the gradient by up to a quarter, or by 0.04 × 10²¹ V/m² where it is small."]}, "run_times": {"this_property": ["r²SCAN single point with electric field gradients, 2 runs (12 atoms, spin-polarised, 800 eV cutoff): 1.8 min (525 k-points) and 4.8 min (1,152 k-points) on 16 vCPUs (AMD EPYC).", "r²SCAN single point (12 atoms, 525 k-points, spin-polarised): 79 s on 16 vCPUs (AMD EPYC).", "Together these used 2.1 vCPU-hours."]}}